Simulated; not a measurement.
{"material": "amorphous SiO₂/largely crystalline HfO₂ with an oxide layer of 75% Pa and 25% B", "family": "dipole layers between amorphous silica and largely crystalline hafnia", "design": {"dopant": "B", "codopant": "Pa", "share": 75}, "added_cations_1e14_per_cm2": {"B": 1.81, "Pa": 5.44}, "method": "Learned potentials made this structure. NEP89 quenched the two films, and PET-MAD relaxed them, and then, with every mass set to 25 u, melted the middle of the stack at 5000 K, held it at 3200 K for 4.5 ps, cooled it to 1400 K in 9 ps and then to 100 K, and relaxed it. r²SCAN at 500 eV (PAW, Γ point, dipole correction) then relaxed it for up to 12 steps, towards 0.12 eV/Å. Atoms tagged 0 stayed where the potentials put them, and those tagged 2 moved as one body. The undoped stacks' and crystalline oxides' values were calculated beforehand in the DFT code, with the same PAW files. A threshold shift is the vacuum step of a blank, which is the same stack with a layer of HfO₂, less this stack's.", "check_against_measurements": "This method missed its check: for six elements, differences between mean shifts were 0.32 V off, where 0.25 was allowed and predicting no change gives 0.44. That supports a large change's direction, and not its size. The other quantities are unchecked. No measured shift was compared for B. No measured shift was compared for Pa.", "limits": "There is no silicon channel, gate metal or fixed charge, and the layer was put at the interface by hand. The potentials have no explicit long-range electrostatics. PET-MAD's energies favour large dipoles more than r²SCAN's do, so it probably exaggerates differences between layers. The slab's free faces can set its gap. The melt's height is fixed by an assumed volume for each oxide, which the added thickness mostly repeats.", "note": "This is one small glass. Its step scatters from glass to glass by 0.6 to 1.2 V, depending on the layer, so only the mean of many is a prediction. A state's shares are as the DFT code divides it among the atoms, and another division would give other shares.", "zero_of_the_shifts": "The blank only adds HfO₂ to HfO₂, which should shift nothing, yet its vacuum step lies 0.26 ± 0.05 V from that of the stack with no layer, for an unknown cause. So the zero of these shifts is unsure by about that much, and those from the blank were mostly more negative than the measured ones. This layer's mean shift is negative from the blank and positive from the stack with no layer, so the calculation doesn't show which way it moves a threshold.", "threshold_shift_of_all_cells_V": {"mean": -0.244, "standard_error": 0.064, "cells": 126, "mean_from_the_stack_with_no_layer": 0.022}, "r2SCAN": {"vacuum_step_hafnia_less_silica_eV": 0.065, "slab_gap_eV": 2.24, "highest_filled_state_shares": {"O": 0.95, "Si": 0.0, "Hf": 0.05, "Pa": 0.0, "B": 0.0}, "lowest_empty_state_shares": {"O": 0.09, "Si": 0.0, "Hf": 0.0, "Pa": 0.9, "B": 0.0}, "threshold_shift_V": -1.558, "largest_force_left_eV_per_angstrom": 0.114, "dopants": {"B": {"effective_coordination_number": 3.42, "oxygen_bond_angstrom": 1.425, "share_of_its_oxygens_on_Si": 0.14, "share_of_its_oxygens_on_Hf": 0.71}, "Pa": {"effective_coordination_number": 5.2, "oxygen_bond_angstrom": 2.168, "share_of_its_oxygens_on_Si": 0.1, "share_of_its_oxygens_on_Hf": 0.79}}, "Si_O_Si_bridges": 45, "oxygens_on_one_Si": 6, "O_O_bonds": 0}, "HSE06_on_that_structure": {"vacuum_step_hafnia_less_silica_eV": 0.072, "slab_gap_eV": 3.688}, "structure_from_the_learned_potentials": {"cell_angstrom": [10.5, 10.5, 30.0], "elements": "O Si Si O O Si Si O O Si O O Si O O O O O Si O O O O O O O O O Si O O Si O O O Si Si O O O Si O O O Si O O Si O O Si Si Si O Si O O O O Si O O Si Si Si O Si Si O O O O Hf Hf O Hf Hf O O O Hf Hf O O O O O O O O O O Hf O O O Hf Hf Hf O O O O O O Hf O Hf O O O O O O O O O Hf Hf Hf O O O Hf O O O Hf O O Hf Hf Hf O O Hf O O Hf O O Hf O Hf O Pa O O Pa B Pa O O Pa Pa O O O O O O O Pa B O O O O O O", "tags": "10001011111010010011000010101010111011110000100001011100011010100010011012111211221212221212222112122111222112121122222121111112121121222211112211111111111111111111111111", "positions_angstrom": [[10.183, 0.05, 10.183], [2.773, 7.508, 6.299], [5.548, 6.995, 7.103], [3.584, 1.217, 8.044], [2.437, 2.604, 9.699], [3.217, 6.475, 8.81], [10.448, 5.091, 10.807], [3.005, 2.577, 12.2], [3.308, 0.38, 10.686], [5.192, 0.271, 13.779], [8.268, 2.574, 9.361], [2.497, 7.604, 7.899], [2.76, 0.956, 12.136], [8.548, 8.969, 6.141], [0.393, 4.509, 6.878], [2.944, 1.216, 17.015], [6.854, 7.806, 7.615], [10.115, 5.268, 9.241], [3.634, 1.517, 9.584], [5.419, 9.422, 14.608], [9.142, 8.653, 8.712], [6.147, 5.694, 6.342], [2.276, 0.732, 5.912], [8.913, 0.657, 7.679], [1.283, 4.289, 11.156], [10.33, 0.14, 5.534], [1.168, 0.676, 12.276], [8.212, 4.478, 7.585], [10.306, 10.424, 11.801], [4.796, 1.503, 5.762], [9.148, 4.231, 11.344], [2.027, 4.667, 6.832], [2.81, 6.744, 10.352], [8.966, 0.766, 12.29], [5.058, 2.222, 10.004], [0.05, 9.358, 9.132], [5.298, 3.829, 9.776], [3.643, 0.267, 13.28], [6.254, 0.187, 12.521], [0.254, 6.522, 11.473], [6.69, 4.342, 7.042], [7.545, 0.778, 5.418], [4.416, 7.71, 6.147], [2.776, 3.269, 6.422], [7.425, 0.823, 11.65], [5.593, 3.934, 8.185], [2.401, 5.958, 5.864], [9.656, 5.201, 7.693], [9.346, 6.672, 7.083], [7.335, 2.444, 11.778], [8.824, 0.057, 6.146], [2.684, 3.588, 10.959], [1.583, 7.467, 11.147], [1.025, 8.486, 10.041], [1.202, 10.078, 6.239], [2.55, 5.073, 8.32], [4.798, 6.534, 8.464], [5.922, 6.771, 14.228], [4.019, 4.474, 10.553], [6.364, 1.635, 6.175], [6.651, 4.465, 10.41], [6.475, 1.238, 7.757], [7.889, 3.472, 10.655], [3.366, 1.736, 6.529], [7.773, 1.135, 8.741], [0.888, 9.844, 7.83], [5.176, 7.901, 15.155], [8.456, 7.984, 7.407], [6.737, 3.186, 5.93], [10.338, 2.131, 17.726], [7.4, 0.299, 10.104], [1.851, 8.677, 5.646], [4.197, 2.941, 16.908], [4.615, 2.15, 24.156], [4.355, 4.241, 18.445], [8.141, 3.29, 20.431], [9.846, 0.378, 19.286], [2.864, 1.001, 24.58], [4.761, 9.671, 18.802], [5.385, 1.676, 14.588], [2.862, 10.067, 23.053], [6.367, 10.066, 23.051], [8.053, 5.874, 16.187], [4.614, 3.403, 22.574], [9.341, 8.362, 15.233], [6.367, 8.693, 24.521], [9.865, 8.692, 24.532], [8.126, 8.655, 22.57], [9.486, 0.004, 16.992], [2.862, 6.254, 24.581], [6.75, 7.499, 20.276], [4.615, 0.678, 22.765], [9.862, 4.812, 23.057], [8.114, 5.93, 22.761], [6.366, 1.001, 24.579], [3.167, 9.907, 20.833], [6.376, 0.473, 19.24], [4.614, 7.4, 24.153], [2.792, 5.703, 15.994], [1.106, 8.654, 22.57], [8.117, 3.405, 22.572], [6.986, 3.588, 14.124], [4.676, 4.844, 15.922], [0.222, 1.68, 14.791], [1.114, 0.681, 22.764], [2.861, 4.814, 23.059], [4.613, 5.928, 22.766], [0.954, 3.355, 20.463], [6.45, 4.611, 20.888], [6.366, 3.442, 24.527], [6.917, 0.224, 17.144], [8.116, 0.681, 22.761], [8.13, 9.539, 19.034], [8.086, 1.645, 18.97], [1.113, 3.403, 22.577], [2.86, 8.693, 24.521], [6.364, 6.252, 24.58], [8.116, 2.148, 24.155], [6.364, 4.814, 23.056], [3.097, 0.425, 19.078], [4.615, 8.653, 22.57], [7.803, 1.496, 14.918], [8.354, 4.254, 18.613], [1.861, 6.309, 19.536], [10.457, 4.518, 13.602], [6.247, 9.986, 20.966], [9.747, 4.563, 21.003], [8.116, 7.4, 24.152], [2.647, 4.699, 20.858], [9.86, 3.44, 24.531], [8.374, 1.867, 16.976], [1.009, 0.935, 16.567], [1.111, 7.401, 24.154], [10.123, 9.044, 12.571], [9.861, 6.249, 24.582], [9.865, 10.062, 23.055], [9.864, 0.997, 24.582], [1.112, 5.929, 22.766], [4.758, 8.522, 20.48], [6.343, 2.133, 20.589], [9.806, 9.764, 20.912], [6.481, 5.181, 15.244], [2.864, 3.443, 24.532], [1.113, 2.147, 24.159], [2.063, 8.055, 12.559], [4.653, 3.482, 20.292], [9.047, 7.242, 18.151], [3.634, 7.507, 15.396], [0.701, 8.235, 14.281], [0.891, 5.216, 14.294], [9.281, 2.787, 13.909], [9.159, 3.53, 15.913], [9.962, 2.01, 20.526], [8.711, 7.727, 20.394], [7.963, 8.827, 16.867], [6.425, 2.902, 16.354], [1.341, 9.695, 15.441], [2.455, 3.76, 16.458], [0.203, 7.223, 20.218], [2.197, 5.351, 14.033], [1.197, 10.435, 18.525], [4.799, 1.742, 18.645], [9.675, 5.24, 17.367], [6.585, 2.382, 14.986], [2.598, 2.155, 20.049], [0.766, 4.603, 18.892], [1.895, 6.541, 17.594], [3.61, 7.064, 19.932], [0.49, 5.982, 15.423], [6.088, 7.855, 16.533]]}, "structure_after_r2SCAN": {"cell_angstrom": [10.5, 10.5, 30.0], "elements": "O Si Si O O Si Si O O Si O O Si O O O O O Si O O O O O O O O O Si O O Si O O O Si Si O O O Si O O O Si O O Si O O Si Si Si O Si O O O O Si O O Si Si Si O Si Si O O O O Hf Hf O Hf Hf O O O Hf Hf O O O O O O O O O O Hf O O O Hf Hf Hf O O O O O O Hf O Hf O O O O O O O O O Hf Hf Hf O O O Hf O O O Hf O O Hf Hf Hf O O Hf O O Hf O O Hf O Hf O Pa O O Pa B Pa O O Pa Pa O O O O O O O Pa B O O O O O O", "tags": "10001011111010010011000010101010111011110000100001011100011010100010011012111211221212221212222112122111222112121122222121111112121121222211112211111111111111111111111111", "positions_angstrom": [[10.221, 0.037, 10.202], [2.773, 7.508, 6.299], [5.548, 6.995, 7.103], [3.584, 1.217, 8.044], [2.459, 2.608, 9.701], [3.217, 6.475, 8.81], [10.452, 5.071, 10.807], [3.018, 2.569, 12.202], [3.315, 0.373, 10.677], [5.251, 0.164, 13.765], [8.275, 2.565, 9.368], [2.497, 7.604, 7.899], [2.798, 0.943, 12.142], [8.548, 8.969, 6.141], [0.393, 4.509, 6.878], [3.059, 1.108, 17.122], [6.854, 7.806, 7.615], [10.115, 5.268, 9.241], [3.646, 1.515, 9.585], [5.418, 9.267, 14.519], [9.142, 8.653, 8.712], [6.147, 5.694, 6.342], [2.276, 0.732, 5.912], [8.913, 0.657, 7.679], [1.298, 4.283, 11.14], [10.33, 0.14, 5.534], [1.202, 0.677, 12.287], [8.212, 4.478, 7.585], [10.348, 10.405, 11.827], [4.796, 1.503, 5.762], [9.168, 4.201, 11.356], [2.027, 4.667, 6.832], [2.806, 6.731, 10.348], [8.997, 0.737, 12.297], [5.074, 2.212, 10.001], [0.05, 9.358, 9.132], [5.314, 3.818, 9.783], [3.704, 0.257, 13.263], [6.315, 0.096, 12.506], [0.254, 6.496, 11.488], [6.69, 4.342, 7.042], [7.545, 0.778, 5.418], [4.416, 7.71, 6.147], [2.776, 3.269, 6.422], [7.462, 0.782, 11.647], [5.593, 3.934, 8.185], [2.401, 5.958, 5.864], [9.656, 5.201, 7.693], [9.346, 6.672, 7.083], [7.334, 2.397, 11.78], [8.824, 0.057, 6.146], [2.703, 3.584, 10.966], [1.58, 7.448, 11.15], [1.006, 8.442, 10.024], [1.202, 10.078, 6.239], [2.55, 5.073, 8.32], [4.798, 6.534, 8.464], [6.018, 6.608, 14.318], [4.036, 4.468, 10.555], [6.364, 1.635, 6.175], [6.671, 4.441, 10.422], [6.475, 1.238, 7.757], [7.901, 3.441, 10.685], [3.366, 1.736, 6.529], [7.773, 1.135, 8.741], [0.888, 9.844, 7.83], [5.252, 7.784, 15.182], [8.456, 7.984, 7.407], [6.737, 3.186, 5.93], [10.446, 1.989, 17.76], [7.429, 0.276, 10.091], [1.851, 8.677, 5.646], [4.306, 2.828, 17.04], [4.762, 1.974, 24.271], [4.397, 4.082, 18.586], [8.273, 3.116, 20.548], [9.974, 0.216, 19.365], [3.01, 0.826, 24.695], [4.897, 9.506, 18.918], [5.504, 1.528, 14.613], [3.008, 9.892, 23.167], [6.514, 9.89, 23.166], [8.143, 5.765, 16.317], [4.761, 3.227, 22.689], [9.453, 8.255, 15.244], [6.513, 8.517, 24.636], [10.012, 8.516, 24.647], [8.272, 8.479, 22.684], [9.602, -0.152, 17.089], [3.009, 6.078, 24.696], [6.814, 7.292, 20.365], [4.761, 0.502, 22.88], [10.009, 4.636, 23.172], [8.261, 5.755, 22.876], [6.512, 0.825, 24.694], [3.314, 9.765, 20.94], [6.503, 0.298, 19.351], [4.761, 7.225, 24.268], [2.883, 5.576, 16.073], [1.253, 8.479, 22.684], [8.264, 3.229, 22.687], [7.1, 3.451, 14.215], [4.804, 4.768, 16.097], [0.239, 1.575, 14.9], [1.26, 0.506, 22.878], [3.008, 4.638, 23.174], [4.76, 5.752, 22.881], [1.102, 3.176, 20.591], [6.58, 4.392, 20.977], [6.513, 3.267, 24.642], [7.053, 0.043, 17.231], [8.263, 0.505, 22.876], [8.253, 9.359, 19.119], [8.218, 1.478, 19.054], [1.26, 3.227, 22.692], [3.007, 8.518, 24.636], [6.511, 6.077, 24.694], [8.263, 1.972, 24.269], [6.511, 4.639, 23.171], [3.228, 0.252, 19.194], [4.762, 8.477, 22.684], [7.903, 1.361, 15.01], [8.5, 4.073, 18.694], [1.96, 6.125, 19.661], [10.543, 4.38, 13.69], [6.423, 9.789, 21.066], [9.885, 4.34, 21.116], [8.263, 7.225, 24.267], [2.784, 4.521, 20.966], [10.007, 3.264, 24.645], [8.492, 1.701, 17.067], [1.145, 0.791, 16.646], [1.258, 7.226, 24.268], [10.196, 9.032, 12.61], [10.008, 6.073, 24.696], [10.011, 9.887, 23.169], [10.011, 0.822, 24.697], [1.259, 5.753, 22.88], [4.899, 8.338, 20.597], [6.496, 1.929, 20.697], [9.913, 9.561, 20.98], [6.592, 5.045, 15.361], [3.011, 3.267, 24.647], [1.26, 1.972, 24.274], [2.083, 8.015, 12.56], [4.779, 3.268, 20.416], [9.093, 7.103, 18.237], [3.724, 7.373, 15.469], [0.75, 8.132, 14.311], [0.96, 5.112, 14.38], [9.335, 2.692, 14.023], [9.214, 3.426, 16.003], [10.123, 1.812, 20.589], [8.778, 7.647, 20.544], [8.106, 8.671, 16.976], [6.488, 2.732, 16.43], [1.408, 9.607, 15.447], [2.586, 3.617, 16.424], [0.266, 6.984, 20.265], [2.245, 5.329, 14.074], [1.323, 10.299, 18.597], [4.918, 1.593, 18.777], [9.794, 5.104, 17.495], [6.68, 2.222, 15.066], [2.749, 1.975, 20.192], [0.876, 4.407, 18.994], [1.976, 6.34, 17.697], [3.675, 6.945, 20.053], [0.552, 5.855, 15.516], [6.194, 7.857, 16.534]]}, "run_times": ["melt and quench of 2 cells with the learned potential PET-MAD, 64 runs (170 atoms): 2,174 to 5,826 s each on 4 vCPUs (AMD EPYC, Intel Xeon).", "r²SCAN relaxation, 128 runs (170 atoms): 224 to 2,794 s each on 16 vCPUs (AMD EPYC, Intel Xeon).", "HSE06 single point, 4 runs (170 atoms): 547 to 1,471 s each on 16 vCPUs (AMD EPYC, Intel Xeon)."]}